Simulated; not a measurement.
{"formula": "Nb2MoRu", "space_group": "P4/mmm", "property": "plasma frequency and Fermi velocity", "method": {"name": "r²SCAN", "program": "The DFT code and BoltzTraP2 26.3.1", "known_error": "In our tests on 28 metals, its plasma frequencies missed the measured ones by 13% in the median and were mostly too high, most of all in the magnets Fe and FeSn, at 1.7 and 2.6 times the measured."}, "notes": ["BoltzTraP2 interpolated the bands from 294 irreducible k-points. The sums over the Fermi surface are at 300 K, without spin–orbit coupling. The plasma frequency is Drude's, unscreened. All electrons are taken to have one mean free path λ, which isn't calculated. Correlations that make electrons heavier are left out."], "structure": {"cell": {"a": 4.51, "c": 3.183}, "sites": [["Nb", "2e", 0, 0.5, 0.5], ["Mo", "1a", 0, 0, 0], ["Ru", "1c", 0.5, 0.5, 0]], "relaxed_in": "r²SCAN", "starting_structure": "a calculated one from the Open Quantum Materials Database"}, "values": {"plasma_frequency_eV": 5.43, "rms_fermi_velocity_1e5_m_per_s": 7.37, "resistivity_times_mean_free_path_1e-16_ohm_m2": 12.7, "lowest_plasma_frequency_eV": 5.24, "highest_plasma_frequency_eV": 5.52, "resistivity_times_mean_free_path_along_best_axis_1e-16_ohm_m2": 12.3, "resistivity_times_mean_free_path_along_worst_axis_1e-16_ohm_m2": 13.5}, "ground_state": {"method": "r²SCAN", "program": "dft", "energy_above_hull_meV_per_atom": 0, "magnetic_order": "none"}, "notes_on_the_results": {"notes": ["The plasma frequency is 5.52 eV in the ab plane and 5.24 along c, with a root mean square of 5.43. On their own k-mesh, these sums have 0.34 states per eV and atom at the Fermi level.", "The resistivity times λ is 12.3 × 10⁻¹⁶ Ω m² in the ab plane and 13.5 along c, with a harmonic mean of 12.7."]}, "run_times": {"this_property": ["r²SCAN single point with band energies, 3 runs (4 atoms, 648 k-points): from 7 s (bands at 117 k-points) to 12 s (bands at 320 k-points) on 4 vCPUs (AMD EPYC), summing to 28 s.", "BoltzTraP2, band interpolation and Boltzmann transport, 2 runs (4 atoms): 16 s (8 bands, 117 irreducible k-points) and 26 s (9 bands, 294 irreducible k-points) on 4 vCPUs (AMD EPYC).", "Together these used 4.7 vCPU-minutes."]}}